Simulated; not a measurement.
{"title": "The residual resistivity of TiN (rock salt) with Si on sites of Ti, 2.9 for each 100 of all its sites, which is 6% of its Ti sites", "composition, at.%": {"Ti": 47.1, "N": 50.0, "Si": 2.9}, "the perfect crystal": "TiN (rock salt), Fm-3m (225)", "series": ["The residual resistivity of TiN (rock salt) with Si on sites of Ti", "The residual resistivity of TiN (rock salt) with defects, about 3 for each 100 of all the crystal's sites", "The residual resistivity of nitrides with Si on sites of the other element, about 3 for each 100 of all the crystal's sites"], "method": "The Kubo–Greenwood formula, summed by our own script on the levels and velocities of plane-wave PAW DFT in VASP 6.6.1, in r²SCAN, PBEsol and LDA, all on structures that PBEsol relaxed at 520 eV on 2×2×2 k-points. Each method has one self-consistent run on each cell, on 8 other inequivalent k-points, at 400 eV, with a Gaussian smearing of 0.1 eV and the PBE PAW datasets N, Si and Ti_pv. The runs have no spin, and no moments were tried. A periodic cell conducts perfectly by itself, so each one's conductivity, as a mean over directions, was summed with an added scattering rate η of 0.1 to 0.5 eV (a Lorentzian's half width), and fitted to 1/(ρ + aη) + cη. The result is the cells' mean ρ, and the extrapolation is our own. The atoms are at rest, so it leaves out phonons, as well as grain boundaries, surfaces, spin–orbit coupling and localisation beyond the cell.", "structures found by": "Three supercells of different shapes each had 104 Ti and 104 N sites. In each, 6 random Ti atoms were replaced by Si. Each cell was shaken and relaxed on the learned potential PET-MAD, and PBEsol then relaxed its atoms and its cell. The disorder is frozen in, and wasn't annealed. We didn't calculate whether the crystal would hold so much, or would hold it in this form, so a real film may instead have other defects, clusters or a second phase.", "our tests": "We compared about 680 of our results with about 3 defects for each 100 sites, in PBEsol, with the dilute limit by another method and program, which they needn't match exactly. In hosts with ample carriers, about 530 defects with no spin gave a median of 0.99 times that limit, with four fifths between 0.78 and 1.22 times, and all between 0.3 and 2.5. Another 70 weak scatterers, whose limit is under 5 µΩ·cm, gave 0.8 to 2.3 times, and 34 that were run with spin 0.2 to 1.9. In semimetals and other hosts with few carriers, 46 gave 0.1 to 3.3 times. That leaves out the cases that we call unresolved and ten whose guests lay in another place, and no larger amount was compared. The functionals share these errors, so their spread is no bound on them.", "lab check": "This method narrowly passed its lab check on crystals. r²SCAN (or PBEsol, for three with moments) was off by a factor of 1.32 on average, where our limit for passing is 1.35, against the measured residual resistivities of 21 crystals with 2 to 26% of vacancies or solutes. It gave 0.6 to 1.3 times the measured value, but 3.5 times for one nitride whose perfect crystal is unstable. It put in the right order all ten pairs that differ only in amount, and whose measured values differ by over 20%. None had interstitials or exchanged atoms, and none was of NiAl, TiN, Ru, Mo, Rh or Ir.", "results": {"r²SCAN": {"the residual resistivity, in µΩ·cm": 28.2, "the same from each cell alone, µΩ·cm": [29.3, 29.8, 25.4], "the same from η of 0.2 to 0.6 eV, µΩ·cm": 30.7, "the same for the perfect crystal, which should give zero, µΩ·cm": 0.2, "states at the Fermi level, per eV and atom": 0.38, "the perfect crystal's states there": 0.41}, "PBEsol": {"the residual resistivity, in µΩ·cm": 28.5, "the same from each cell alone, µΩ·cm": [29.6, 29.9, 26.1], "the same from η of 0.2 to 0.6 eV, µΩ·cm": 31.2, "the same for the perfect crystal, which should give zero, µΩ·cm": 0.2, "states at the Fermi level, per eV and atom": 0.39, "the perfect crystal's states there": 0.42}, "LDA": {"the residual resistivity, in µΩ·cm": 28.9, "the same from each cell alone, µΩ·cm": [29.8, 30.2, 26.6], "the same from η of 0.2 to 0.6 eV, µΩ·cm": 31.5, "the same for the perfect crystal, which should give zero, µΩ·cm": 0.2, "states at the Fermi level, per eV and atom": 0.39, "the perfect crystal's states there": 0.42}}, "the methods' range, as % of their mean": 2, "the resistivity over the number of defects for each 100 of all the sites, µΩ·cm": {"r²SCAN": 9.8, "PBEsol": 9.9, "LDA": 10}, "each element's rough share of the states at the Fermi level within the atoms' spheres, in r²SCAN, %": {"Ti": 88, "N": 11, "Si": 1}, "the relaxed cells, in PBEsol": {"density, g/cm³": 5.45, "the perfect crystal's density, g/cm³": 5.51, "swelling over the perfect crystal with as many sites, % by volume (unsure by 0.5 points or more)": -0.8, "the largest principal strain of any cell against the perfect crystal, at equal volumes, % (unsure by up to 2 points)": 0.2, "rms move of the atoms from their sites, Å": 0.07, "shortest and typical distance from an atom of the first element to the nearest of the second, Å": {"Si–Si": [2.89, 4.51], "Si–Ti": [2.88, 2.98], "Si–N": [1.83, 1.93], "Ti–Ti": [2.88, 2.93], "Ti–N": [2.05, 2.08], "N–N": [2.61, 2.95]}}, "the first cell": {"vectors, Å": [[6.294, -8.391, 6.299], [-10.5, -6.3, 0.001], [4.197, -6.295, -10.501]], "atoms, Å": [["N", -2.1, -16.8, -4.36], ["N", -2.11, -8.39, -8.39], ["N", 6.29, -14.69, -1.94], ["N", 8.4, -12.59, -2.09], ["N", -0.01, -16.62, -2.1], ["N", 2.1, -10.48, -6.3], ["N", 4.2, -8.39, -6.3], ["N", -4.2, -12.6, -6.47], ["N", -0.01, -14.69, -4.04], ["N", 2.1, -12.59, -4.19], ["N", 4.2, -10.49, -4.21], ["N", -4.2, -14.69, -4.19], ["N", 1.93, -14.69, -2.1], ["N", 4.2, -12.6, -2.1], ["N", 6.3, -10.48, -2.09], ["N", -1.96, -14.7, -2.1], ["N", -4.2, -8.39, -6.31], ["N", 4.35, -14.69, 0.0], ["N", 6.29, -12.76, 0.0], ["N", -2.11, -16.79, -0.01], ["N", -2.1, -10.51, -6.31], ["N", 0.01, -8.24, -6.3], ["N", 1.94, -6.3, -6.3], ["N", -6.3, -10.51, -6.31], ["N", -2.12, -12.59, -4.2], ["N", 0.0, -10.5, -4.2], ["N", 2.11, -8.39, -4.04], ["N", 4.21, -6.29, -4.2], ["N", -4.2, -10.5, -4.2], ["N", 0.0, -12.75, -2.1], ["N", 2.1, -10.33, -2.1], ["N", 4.06, -8.4, -2.1], ["N", -4.2, -12.61, -2.1], ["N", 0.0, -14.69, -0.16], ["N", 2.09, -12.6, -0.01], ["N", 4.21, -10.49, 0.0], ["N", -4.2, -14.7, -0.02], ["N", -4.21, -6.3, -4.2], ["N", 4.19, -12.58, 2.1], ["N", 6.29, -10.49, 2.1], ["N", -2.1, -14.7, 2.11], ["N", -2.11, -8.41, -4.2], ["N", 0.0, -6.29, -4.36], ["N", 2.1, -4.2, -4.2], ["N", -6.29, -8.39, -4.21], ["N", -2.1, -10.49, -2.1], ["N", 0.16, -8.39, -2.11], ["N", 2.09, -6.46, -2.1], ["N", -6.31, -10.49, -2.1], ["N", -2.11, -12.59, 0.0], ["N", -0.01, -10.49, -0.01], ["N", 2.1, -8.39, -0.17], ["N", 4.2, -6.29, -0.02], ["N", -4.21, -10.51, -0.01], ["N", -0.01, -12.59, 2.11], ["N", 2.09, -10.48, 2.1], ["N", 4.19, -8.39, 2.11], ["N", -4.21, -12.59, 2.26], ["N", -6.31, -6.29, -2.11], ["N", 2.08, -12.59, 4.2], ["N", 4.19, -10.48, 4.21], ["N", -4.22, -14.51, 4.2], ["N", -4.19, -8.4, -2.1], ["N", -2.1, -6.3, -2.1], ["N", 0.0, -4.19, -2.1], ["N", -8.41, -8.39, -2.1], ["N", -2.11, -8.4, -0.01], ["N", -0.01, -6.29, -0.01], ["N", 2.1, -4.19, 0.0], ["N", -6.3, -8.41, 0.0], ["N", -2.11, -10.49, 2.11], ["N", 0.0, -8.39, 2.1], ["N", 2.09, -6.29, 2.11], ["N", -6.31, -10.5, 2.26], ["N", -2.3, -12.59, 4.2], ["N", -0.02, -10.5, 4.2], ["N", 2.09, -8.39, 4.2], ["N", 4.33, -6.17, 4.2], ["N", -0.13, -16.91, -6.3], ["N", -6.3, -4.2, -0.01], ["N", 6.28, -16.78, -4.2], ["N", 8.38, -14.69, -4.21], ["N", -0.01, -18.88, -4.36], ["N", -4.2, -6.29, 0.0], ["N", -2.11, -4.19, 0.0], ["N", 0.0, -2.09, 0.0], ["N", -8.4, -6.3, 0.16], ["N", -4.2, -8.38, 2.12], ["N", -2.11, -6.29, 2.1], ["N", 0.01, -4.19, 2.11], ["N", -4.21, -14.53, -8.4], ["N", 2.09, -14.69, -6.3], ["N", 4.2, -12.58, -6.3], ["N", 6.49, -10.5, -6.31], ["N", -2.08, -14.88, -6.3], ["N", 2.09, -16.78, -4.2], ["N", 4.2, -14.69, -4.2], ["N", 6.29, -12.59, -4.21], ["N", -2.27, -12.6, -8.39], ["N", 0.0, -10.51, -8.39], ["N", 2.1, -8.38, -8.39], ["N", -6.14, -12.58, -8.4], ["N", -4.21, -10.66, -8.4], ["N", 0.0, -12.6, -6.31], ["Si", -2.08, -16.82, -6.3], ["Si", -4.2, -12.6, -8.4], ["Si", -0.01, -14.68, -2.09], ["Si", 0.0, -6.29, -6.31], ["Si", 2.11, -8.39, -2.1], ["Si", -4.23, -12.58, 4.19], ["Ti", 6.27, -12.6, -6.3], ["Ti", 2.1, -18.86, -4.2], ["Ti", 4.17, -16.78, -4.19], ["Ti", 6.3, -14.69, -4.2], ["Ti", 8.38, -12.61, -4.15], ["Ti", -0.01, -12.6, -8.39], ["Ti", 2.11, -10.48, -8.39], ["Ti", 4.18, -8.4, -8.4], ["Ti", 0.01, -14.67, -6.3], ["Ti", 2.08, -12.59, -6.29], ["Ti", 4.19, -10.47, -6.3], ["Ti", 0.02, -16.8, -4.16], ["Ti", 2.11, -14.69, -4.2], ["Ti", 4.21, -12.59, -4.19], ["Ti", 6.28, -10.49, -4.18], ["Ti", -0.02, -18.86, -2.11], ["Ti", 2.09, -16.81, -2.11], ["Ti", 4.16, -14.69, -2.12], ["Ti", 6.31, -12.56, -2.13], ["Ti", -2.1, -10.47, -8.42], ["Ti", -0.01, -8.42, -8.41], ["Ti", 2.12, -6.28, -8.42], ["Ti", -4.22, -14.71, -6.27], ["Ti", -2.08, -12.59, -6.28], ["Ti", 0.0, -10.52, -6.29], ["Ti", 2.13, -8.4, -6.3], ["Ti", 4.19, -6.3, -6.29], ["Ti", -2.13, -14.67, -4.2], ["Ti", -0.01, -12.57, -4.23], ["Ti", 2.11, -10.51, -4.22], ["Ti", 4.23, -8.39, -4.22], ["Ti", -2.11, -16.82, -2.1], ["Ti", 2.11, -12.57, -2.09], ["Ti", 4.21, -10.52, -2.11], ["Ti", -0.01, -16.81, 0.0], ["Ti", 2.12, -14.69, 0.01], ["Ti", 4.17, -12.58, 0.0], ["Ti", 6.3, -10.47, 0.0], ["Ti", -4.2, -10.48, -6.29], ["Ti", -2.11, -8.42, -6.29], ["Ti", 2.12, -4.19, -6.31], ["Ti", -4.22, -12.6, -4.2], ["Ti", -2.1, -10.51, -4.21], ["Ti", -0.03, -8.42, -4.2], ["Ti", 2.13, -6.27, -4.21], ["Ti", -4.19, -14.7, -2.11], ["Ti", -2.12, -12.58, -2.11], ["Ti", -0.01, -10.5, -2.11], ["Ti", 4.21, -6.28, -2.1], ["Ti", -2.13, -14.69, 0.02], ["Ti", 0.0, -12.57, 0.03], ["Ti", 2.11, -10.52, 0.02], ["Ti", 4.22, -8.39, 0.02], ["Ti", -2.1, -16.8, 2.11], ["Ti", 0.0, -14.69, 2.11], ["Ti", 2.09, -12.59, 2.08], ["Ti", 4.18, -10.48, 2.1], ["Ti", -6.31, -10.5, -4.22], ["Ti", -4.19, -8.4, -4.22], ["Ti", -2.12, -6.3, -4.19], ["Ti", 0.0, -4.18, -4.19], ["Ti", -4.19, -10.51, -2.09], ["Ti", -2.09, -8.39, -2.11], ["Ti", -0.02, -6.28, -2.1], ["Ti", 2.09, -4.17, -2.09], ["Ti", -4.2, -12.6, 0.0], ["Ti", -2.11, -10.5, 0.01], ["Ti", -0.02, -8.4, 0.01], ["Ti", 2.11, -6.27, 0.03], ["Ti", -4.21, -14.71, 2.07], ["Ti", -2.09, -12.59, 2.08], ["Ti", -0.01, -10.5, 2.08], ["Ti", 2.1, -8.38, 2.1], ["Ti", 4.16, -6.32, 2.05], ["Ti", -2.1, -14.69, 4.19], ["Ti", -0.02, -12.6, 4.2], ["Ti", 2.09, -10.48, 4.2], ["Ti", 4.18, -8.41, 4.21], ["Ti", -6.32, -8.39, -2.1], ["Ti", -4.2, -6.29, -2.11], ["Ti", -2.09, -4.21, -2.1], ["Ti", 0.0, -2.12, -2.11], ["Ti", -6.3, -10.5, 0.0], ["Ti", -4.2, -8.4, 0.02], ["Ti", -2.11, -6.3, -0.02], ["Ti", 0.0, -4.19, 0.0], ["Ti", -4.19, -10.47, 2.05], ["Ti", -2.11, -8.4, 2.09], ["Ti", 0.02, -6.29, 2.09], ["Ti", 2.09, -4.21, 2.08], ["Ti", -2.09, -10.48, 4.22], ["Ti", -0.02, -8.4, 4.21], ["Ti", -8.4, -8.42, -0.02], ["Ti", -6.29, -6.31, -0.02], ["Ti", -4.22, -4.19, 0.01], ["Ti", -2.1, -2.08, 0.01], ["Ti", 10.45, -14.69, -4.19], ["Ti", -6.28, -8.4, 2.09]]}, "run_times": ["relaxations with the learned potential PET-MAD, and not DFT, 4 runs (208 atoms): 22 to 125 s each on 4 vCPUs (AMD EPYC).", "PBEsol relaxation, in VASP, 5 runs (208 atoms): 1,105 to 5,575 s each on 32 vCPUs (AMD EPYC, Intel Xeon).", "r²SCAN single point with optical matrix elements, in VASP, 6 runs (208 atoms): 2,061 to 3,528 s each on 32 vCPUs (AMD EPYC, Intel Xeon).", "PBEsol single point with optical matrix elements, in VASP, 6 runs (208 atoms): 1,562 to 2,740 s each on 32 vCPUs (AMD EPYC, Intel Xeon).", "LDA single point with optical matrix elements, in VASP, 6 runs (208 atoms): 1,536 to 2,804 s each on 32 vCPUs (AMD EPYC)."]}